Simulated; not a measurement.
{"formula": "LiNbO3", "space_group": "R3c", "property": "point defect", "of": {"defect": "Hf on Li's site"}, "method": {"name": "DD-RSH-CAM supercell at one k-point, with the atoms relaxed from where r²SCAN left them after a search in PBEsol, and corrected for its size, with r²SCAN's changes of energy in a larger supercell of 190 atoms", "program": "VASP 6.6.1, with our DFT code for the band gap and the permittivities, and pydefect 0.10.1 for the correction", "known_error": "Only four levels of V to Ni in semiconductors were checked, which were 0.5 eV from measured ones on average and up to 1.2; those tests had no larger supercell, no relaxation in the hybrid and no 4d or 5d guest. This method failed a later check on impurities of many sorts, though it would have passed without the cases in Ge. It missed 6 of 24 measured levels, and we allowed at most a fifth. With each missed one put at a band edge, it was off by 19% of the gap on average, and a guess of mid-gap by 28%. That leaves out 82 more, which it hadn't settled or hadn't been run for. Of the 17 in hosts other than Ge it missed 3, and was off by 14%, against that guess's 25%."}, "notes": ["Charges from +3 to +1 were calculated, in a supercell of 80 atoms whose images lie 10.3 Å apart. There, at one mean-value k-point, away from Γ, VASP relaxed twelve defect structures with PBEsol, and then, with r²SCAN, the best at each charge that the defect held. A relaxation stops, often at its first step in the second functional, once it is predicted to gain under 4 meV more in the first or 8 meV in the second, and that gain is counted. One that runs out of steps may have up to 50 meV left. The size correction (after Kumagai and Oba) uses a static permittivity of 24 to 39 by axis.", "Where Hf has a partly filled d or f shell, its levels are less sure, since its starting structures and spins come from semilocal functionals, and a hybrid too can misplace such a shell.", "Each charge's spin was chosen at a k-point that splits degenerate levels, and in PBEsol unless another came close there, so a higher one may be the true one. Only the nearest neighbours are listed, so longer bonds may be left out.", "Spin–orbit coupling is left out, though it is strong in the 5d shell of Hf, so any level or spin that involves that shell is less sure.", "The remaining notes are on the crystal's structure and ground state.", "In a wide-gap oxide of Ti, V, Nb, Ta, Mo or W, the gap in r²SCAN is typically 0 to 15% below the measured edge of absorption, by our tests."], "caution": "Some of these results are doubtful; see the notes after them.", "values": {"host_band_gap_eV": 6.21, "stable_charges": null, "transition_levels": [{"charges": "+3/+2", "above_valence_band_eV": 4.77, "below_conduction_band_eV": 1.44}, {"charges": "+2/+1", "above_valence_band_eV": null, "below_conduction_band_eV": null}, {"charges": "+1/0", "above_valence_band_eV": null, "below_conduction_band_eV": null}], "capture_of_a_carrier": {"charge_before": 2, "captures": "hole", "zero_phonon_line_eV": 4.77, "relaxation_energy_eV": 0.78, "mean_phonon_energy_meV": 98, "huang_rhys_factor": 7.9, "classical_barrier_to_nonradiative_capture_eV": 5.14, "emission_peak_if_radiative_eV": 3.99, "emission_width_at_300_K_eV": 0.66}}, "structure": {"cell": {"a": 5.137, "c": 13.885}, "sites": [["Li", "6a", 0, 0, 0], ["Nb", "6a", 0, 0, 0.2178], ["O", "18b", 0.0448, 0.3436, 0.2808]], "relaxed_in": "r²SCAN", "starting_structure": "a measured one from the Crystallography Open Database"}, "ground_state": {"method": "r²SCAN", "program": "our DFT code", "energy_above_hull_meV_per_atom": 0, "magnetic_order": "none"}, "notes_on_the_results": {"notes": ["VASP then relaxed the perfect cell and three of the defect's structures in DD-RSH-CAM, on the same lattice. The perfect cell's atoms moved by up to 0.04 Å, which gained 0.47 eV, and the defect's structures were given the same moves beforehand. The valence-band top is the perfect cell's highest level, moved by r²SCAN's step from its k-point to the true top. The gap of 6.21 eV is DD-RSH-CAM's by our DFT code on r²SCAN's structure, plus the 0.15 eV by which relaxing widened it at the cell's k-point. DD-RSH-CAM's share of exact exchange falls from 100% at short range to 20% at long range, which is the inverse of the crystal's electronic permittivity, and is half way between at 0.3 Å. Where a band edge is made of d levels whose shell isn't full, DD-RSH-CAM's gap can be far too wide: by 1 to 3 eV in the monoxides from MnO to NiO (Liu et al., 2020, J. Phys.: Condens. Matter 32, 015502). In our tests it is 0.7 eV too wide in TiO₂, whose shell is empty, and in LiCoO₂, whose cobalt has no moment, it is 6.5 eV where HSE06 gives 4.2.", "With r²SCAN, VASP also relaxed the states that are stable or nearly so in a larger supercell, of 190 atoms whose images lie 13.7 Å apart, and corrected them likewise. That changed their energies by +0.08 eV at +3 and +0.06 eV at +2. DD-RSH-CAM wasn't run in that cell, and its energies at those charges are given the same changes.", "As the Fermi level rises through the gap, the defect's charge seems to go from +3 to +2, then +1, then 0. (+3/+2) lies 4.77 eV above the valence-band top and 1.44 eV below the conduction-band bottom. (+2/+1) isn't settled: at a charge of +1, a further electron may well be held like the one before it, but this method can't show by how much. (+1/0) isn't settled: at a charge of +1, a further electron may well be held like the one before it, but this method can't show by how much. It isn't known whether the defect can turn negative.", "Counting from the valence-band top, the study from r²SCAN's energies, in HSE06's gap of 5.0 eV, has (+3/+2) at 4.22 eV; (+2/+1) not settled; (+1/0) not settled. That puts (+3/+2) 0.81 eV below HSE06's conduction-band bottom. That study's energy at a charge of +2 isn't plain r²SCAN's, whose self-interaction tends to spread a carrier. The trapped electron's energy is taken from its orbital, as calculated in the same structure without that carrier. Not all of that study's levels are settled.", "At a charge of +3, it has 6 O at 2.01 to 2.13 Å, where Li had 6 O at 2.08 to 2.26 Å. At a charge of +2, with one unpaired electron and 72% of the atoms' spin on one Nb, it has 6 O at 2.01 to 2.14 Å, where Li had 6 O at 2.08 to 2.26 Å.", "The defect's own relaxation in DD-RSH-CAM gained 0.11 eV at +3 and 0.20 eV at +2. With self-interaction taken out, the study in r²SCAN traps an electron 0.81 eV from the conduction-band bottom, at a charge of +2. Methods can differ by half an eV or more on such a carrier, even on one structure.", "At a charge of +2 the defect can capture a hole from the valence-band top, which frees 4.77 eV. The atoms then move, by 1.4 amu^½ Å in mass-weighted distance, and give 0.78 eV to phonons, so the emission peaks at 3.99 eV. Of that relaxation, 0.22 eV is the correction for the cell's size, mostly for the ions' polarisation beyond it. The motion and its forces are only those within the cell. By the forces that set off that motion, the phonons' mean energy is 98 meV, and so the Huang–Rhys factor is 7.9. That makes the band 0.65 eV wide at half its height in the cold, and 0.66 eV at 300 K. The two states' parabolas cross 5.1 eV up, which is the classical barrier to capture without light. Any error in DD-RSH-CAM's gap passes into these energies. Stiff modes rule the phonons' mean energy, so the Huang–Rhys factor is a lower bound. This isn't the light of a transition within Hf's own d or f shells, which wasn't calculated. This hybrid's light wasn't checked against measurement.", "This defect has no settled list of stable charges in HSE06 or DD-RSH-CAM, so the functionals aren't compared on those, or on whether it has donor or acceptor levels. The one level that can be compared is (+3/+2): HSE06 and DD-RSH-CAM put it 81% and 77% of the way up their gaps, and differ by 4% of the gap. Levels that aren't settled in r²SCAN, HSE06 or DD-RSH-CAM are left out of this comparison, and the functionals may differ more on those. These results aren't independent: each hybrid starts from r²SCAN's structures and spins and tries no other charge, and r²SCAN takes HSE06's band edges.", "Across a series of dopants on Li's site in this crystal, r²SCAN, HSE06 and DD-RSH-CAM mostly agree on the trend of the levels that all three give as values. Among 10 dopants, 13 pairs of those levels have the same charges and lie at least 5% of the gap apart in some functional, and all three put 11 of these pairs in the same order. That leaves out any level that one of them doesn't settle, on which they may agree less. On whether a dopant can turn positive, negative, both or neither anywhere in the gap, they agree for 7 of the 7 whose stable charges all three give."]}, "run_times": {"this_property": ["Our DFT code, r²SCAN DFPT permittivity and Born charges with their ground state (10 atoms, 108 k-points, further k-points of its own for the field's response): 11 s on 4 vCPUs (Intel Xeon).", "Our DFT code, RPA@r²SCAN dielectric matrix at one q-point with its ground state (10 atoms, 4 k-points, 950 empty bands, 150 eV screening cutoff): 3 s on 16 vCPUs (AMD EPYC).", "Our DFT code, DD-RSH-CAM single point (10 atoms, 4×4×4 k-mesh): 25 s on 16 vCPUs (AMD EPYC).", "Our DFT code, DD-RSH-CAM's screened stand-in single point with band energies (10 atoms, 4×4×4 k-mesh, bands at 5 k-points): 25 s on 16 vCPUs (AMD EPYC).", "Our DFT code, r²SCAN single point (10 atoms, 108 k-points): 6 s on 4 vCPUs (AMD EPYC).", "Our DFT code, HSE06 single point with band energies (10 atoms, 4×4×4 k-mesh, bands at 5 k-points): 23 s on 16 vCPUs (AMD EPYC).", "Our DFT code, r²SCAN single point with band energies (10 atoms, 6×6×6 k-mesh, bands at 4 k-points): 8 s on 4 vCPUs (AMD EPYC).", "Our DFT code, r²SCAN DFPT Γ-point phonons, permittivity and Born charges with their ground state (10 atoms, 108 k-points, further k-points of its own for the field's response): 26 s on 4 vCPUs (AMD EPYC 9R45).", "pydefect, finite-size charge corrections, 30 runs: 1 to 4 s each on 4 vCPUs, summing to 70 s.", "Its runs, timed or not, include those on the perfect crystal, and the semilocal search for the defect's structures."]}}